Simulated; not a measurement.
{"formula": "Ca2Ir2Pt", "space_group": "Immm", "property": "electric field gradients and quadrupole couplings", "method": {"name": "r²SCAN", "program": "dft", "known_error": "These runs use's own PAW data, which differ from the ground state's."}, "notes": ["The gradients are for atoms at rest. Vzz is the tensor's principal value of largest size. A coupling is the size of eQVzz/h, for the isotope's tabulated quadrupole moment Q (Stone, IAEA, INDC(NDS)-0833, 2021).", "Spin–orbit coupling is left out, which can move the gradients at and beside Ir and Pt. In our tests it moved some heavy elements' by next to nothing, and Bi's in Bi₂Se₃ by over half.", "We haven't compared a gradient at Pt with measurement, so the known error doesn't cover it."], "caution": "Some of these results are doubtful; see the notes after them.", "structure": {"cell": {"a": 4.662, "b": 4.97, "c": 8.935}, "sites": [["Ca", "4i", 0, 0, 0.3055], ["Ir", "4g", 0, 0.257, 0], ["Pt", "2b", 0, 0.5, 0.5]], "relaxed_in": "r²SCAN", "starting_structure": "a calculated one from the Alexandria database"}, "values": {"sites": {"Ca": {"Vzz_1e21_V_per_m2": -2.86, "asymmetry": 0.12, "isotope": "43Ca", "quadrupole_coupling_size_MHz": 2.82, "highest_NQR_line_MHz": 0.603}, "Ir": {"Vzz_1e21_V_per_m2": -19.3, "asymmetry": 0.12, "Vzz_axis": "along a", "isotope": "191Ir", "quadrupole_coupling_size_MHz": 381, "highest_NQR_line_MHz": 191}, "Pt": {"Vzz_1e21_V_per_m2": -25.7, "asymmetry": 0.34}}}, "ground_state": {"method": "r²SCAN", "program": "dft", "energy_above_hull_meV_per_atom": 81, "magnetic_order": "none"}, "notes_on_the_results": {"notes": ["By Löwdin's projections in the DFT code, Ir's d orbitals hold 8.05 electrons, and dxy + dx²−y² − (dxz + dyz)/2 − dz² is −0.07, with z along the axis of Vzz. These counts move charge from anions to cations, so they compare only between sites with like neighbours, and to about 0.03 electron. A positive imbalance makes Vzz more positive, but uneven p orbitals, which aren't counted, often outweigh it.", "The gradient at Pt is what is left of large parts that cancel.", "The gradient at Ir is less sure than the known error says.", "At Ca and Pt, a coarser mesh of k-points may change the gradient by up to a quarter, or by 0.04 × 10²¹ V/m² where it is small."]}, "run_times": {"this_property": ["r²SCAN single point with electric field gradients (5 atoms, 3,888 k-points): 2.1 min on 4 vCPUs (Intel Xeon).", "r²SCAN single point with electric field gradients on a coarser k-mesh as a check (5 atoms, 2,000 k-points): 64 s on 4 vCPUs (Intel Xeon).", "r²SCAN single point (5 atoms, 864 k-points): 18 s on 4 vCPUs (AMD EPYC).", "Together these used 14 vCPU-minutes."]}}